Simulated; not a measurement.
{"material": "amorphous HfSiO₄", "defect": "Ni in place of Hf", "method": "These results are calculated by density functional theory, in the hybrid HSE06 unless a key names another functional. The film is modelled by 6 periodic cells, with no surface, which were chosen from 8 for a low energy, a wide gap and few dangling bonds. First the learned potential PET-MAD-S 1.6 quenched them from the melt at about 70 K/ps, with springs to keep hot anions from pairing. r²SCAN then aged each by keeping whichever of over 100 local disturbances lowered it, and r²SCAN+rVV10 relaxed it to zero stress. Plain r²SCAN then relaxed its atoms once more. Each site is a random Hf atom of a cell. The film only relaxes about the defect, and isn't melted or annealed with it, so an impurity that was there during growth may be bonded otherwise. Our plane-wave PAW DFT code relaxed each charge at fixed volume and spin, first in r²SCAN (500 eV) from distorted starts and from the neighbouring charges' structures, and then in HSE06 (450 eV) from the best of those, and at some sites also from the bond that two holes make in the cell with nothing added, at Γ. Spin–orbit coupling and zero-point motion are left out. Charged cells have Kumagai and Oba's correction, and vertical levels that of Gake et al., both in our own code, with the film's dielectric constants from perturbation theory in r²SCAN, at Γ in one to three of its cells. A carrier that is trapped away from the defect gets a point charge of its own, even in a neutral cell. Where such a neutral has one pair and no spin, the defect's point charge is shifted by the dipole of the ions' moves. With a distant carrier the correction is rough, and can be off by more than the error stated below.", "known_error": "In our tests, mostly on vacancies, H and main-group guests in oxides and nitrides, a site's thermodynamic level in HSE06 moved by 0.05 eV in VASP at the same structures (root mean square), by 0.2 in a cell four times as large, and by 0.2 with 60% more starts, which moved a mean of six sites by 0.1. Most hardly moved, and a few by 1 eV or more. Those starts moved HSE06's vertical levels by 0.4 eV, and formation energies in both HSE06 and r²SCAN by 0.2, apart from two sites in Si₃N₄. Where we compared them, HSE06's gaps of such cells lay from about 1.5 eV under measured ones (SiO₂ and AlN) to about 1 over (Nb₂O₅), so whether a level near an edge is in a real film's gap isn't settled.", "check_against_measurements": "In HSE06, eleven vertical levels in amorphous oxides were 0.9 eV from measured absorption, photoemission and detrapping energies (root mean square), which misses our bar of 0.6, though an absorption also has the attraction that these leave out. The error in a change was 1.2 eV, against 2.1 for predicting none. HSE06's thermodynamic levels in two silicate glasses failed against redox potentials in melts: under 80% of pairs were in order, and changes were worse than predicting none. A melt compensates each charge and these cells don't, and the errors follow the defect's charge, by about 1 eV for each unit.", "definitions": "A level is the Fermi level at which two relaxed charges are equal in energy, whatever barrier lies between them. A vertical level keeps the atoms of its first charge, and has no attraction between electron and hole. Each method's edges are its own highest filled and lowest empty levels of the same cell with nothing added. They can be tail states, and they and the film's own traps can lie on the miscoordinated atoms that a fast quench leaves. U is the level at which a charge gains an electron less that at which it loses one. It is given only at sites where every carrier is on or beside the defect, and the spin on the Ni changes in both steps with no bond between anions made or broken, so its mean needn't be the difference of the mean levels. A carrier counts as spread if under about half of it lies in a sphere of 15 atoms' volume. So small a cell can't hold a shallow, hydrogen-like state. A state with no unpaired electron is spin-restricted. Each method has its own state of each charge, which is the lowest that it found before any correction, except that one with a spread carrier has to be 0.7 eV lower to count, and one with a carrier trapped elsewhere 0.5 eV. Charges that weren't tried can be lower, as the film itself can trap further carriers. A bond is any contact within 0.45 Å of the covalent radii's sum that no third atom bridges at over 80°. But two cations, or two anions, that have two N or O neighbours in common count as bonded only if they share a filled orbital near the gap. Formation energies have the Fermi level at the method's own valence edge, and exchange atoms with fcc Ni and hcp Hf. They leave out what the glass itself gained, where undoing the defect shows a gain. If the Ni held all the change, its formal valence would be the charge plus 4. An atom's spin or share is that in its Voronoi cell. Where a state lists contacts between the film's cations, two that have an N or O neighbour in common appear only if they share a filled orbital near the gap. A real bond can be missing from that list.", "charges_tried": ["+1", "0", "−1", "−2", "−3"], "site": "6 of 6", "place_angstrom": [1.15, 3.53, 7.86], "bonds_of_the_Hf_that_was_there_in_r2scan": "O at 1.94, O at 1.98, O at 1.99, O at 2.12, O at 2.19 Å", "the_host_cells_atoms_by_number_of_bonds_in_r2scan": {"Hf": {"5": 3, "6": 12, "7": 3}, "O": {"2": 36, "3": 36}, "Si": {"4": 18}}, "structure_before_relaxing_made_from_the_r2scan_host": {"lattice_angstrom": [[11.503, -0.005, 0.246], [-0.005, 11.708, -0.087], [0.246, -0.087, 11.244]], "positions_angstrom": {"Hf1": [4.73, 9.12, 5.4], "Hf2": [11.22, 11.03, 1.56], "Hf3": [3.26, 10.63, 8.06], "Hf4": [6.1, 2.56, 10.02], "Hf5": [11.15, 4.14, 5.41], "Hf6": [0.31, 0.24, 9.45], "Hf7": [7.0, 9.18, 3.42], "Hf8": [7.96, 3.81, 1.02], "Hf9": [5.01, 0.48, 4.88], "Hf10": [8.44, 10.36, 5.98], "Hf11": [10.75, 2.57, 1.66], "Hf12": [3.76, 6.9, 3.51], "Hf13": [0.2, 5.58, 2.58], "Hf14": [6.19, 4.19, 4.73], "Hf15": [9.31, 4.44, 9.1], "Hf16": [8.78, 1.14, 3.91], "Hf17": [2.84, 3.65, 4.81], "O18": [5.08, 11.12, 8.54], "O19": [7.39, 2.62, 5.31], "O20": [8.07, 10.08, 10.47], "O21": [9.92, 3.2, 11.4], "O22": [4.56, 1.51, 2.3], "O23": [4.51, 2.45, 4.93], "O24": [8.38, 10.76, 4.04], "O25": [1.13, 10.72, 4.95], "O26": [1.14, 11.14, 7.56], "O27": [5.47, 7.88, 3.83], "O28": [8.85, 7.53, 6.06], "O29": [4.18, 7.17, 1.52], "O30": [2.45, 2.82, 10.64], "O31": [10.13, 10.99, 9.15], "O32": [10.37, 10.15, 6.42], "O33": [10.85, 6.95, 7.58], "O34": [1.98, 6.53, 2.33], "O35": [0.61, 4.25, 0.92], "O36": [5.68, 4.45, 6.58], "O37": [0.27, 2.0, 8.65], "O38": [9.81, 2.66, 5.28], "O39": [4.0, 8.75, 7.37], "O40": [4.64, 1.43, 10.72], "O41": [2.02, 6.72, 7.61], "O42": [6.63, 2.12, 0.71], "O43": [2.31, 2.56, 3.18], "O44": [0.53, 8.11, 9.31], "O45": [8.84, 2.58, 2.45], "O46": [6.76, 9.24, 5.72], "O47": [8.51, 5.93, 8.13], "O48": [2.34, 0.88, 1.07], "O49": [6.34, 3.58, 2.67], "O50": [1.36, 5.11, 4.4], "O51": [9.48, 10.23, 1.32], "O52": [10.56, 0.79, 2.93], "O53": [6.78, 1.02, 3.3], "O54": [6.97, 9.44, 1.51], "O55": [10.72, 6.71, 1.57], "O56": [3.85, 10.98, 6.02], "O57": [3.78, 7.14, 5.62], "O58": [7.65, 5.52, 4.67], "O59": [10.01, 5.72, 10.44], "O60": [7.64, 3.94, 10.27], "O61": [2.98, 5.41, 11.24], "O62": [4.44, 6.16, 8.07], "O63": [8.8, 0.68, 6.1], "O64": [1.87, 8.01, 0.22], "O65": [6.29, 0.24, 6.39], "O66": [1.07, 8.8, 6.71], "O67": [2.98, 0.01, 3.55], "O68": [2.47, 0.39, 9.62], "O69": [3.12, 4.03, 7.05], "O70": [11.27, 0.98, 0.4], "O71": [0.74, 10.19, 10.8], "O72": [3.01, 9.03, 3.99], "O73": [6.84, 1.36, 8.74], "O74": [4.89, 3.74, 9.03], "O75": [7.73, 10.74, 7.99], "O76": [4.26, 5.01, 4.05], "O77": [1.16, 2.95, 5.82], "O78": [8.34, 5.67, 1.42], "O79": [8.46, 7.83, 3.58], "O80": [10.28, 5.95, 4.47], "O81": [1.17, 4.69, 9.47], "O82": [10.96, 4.36, 7.49], "O83": [5.42, 10.47, 3.91], "O84": [8.8, 7.98, 0.19], "O85": [8.98, 8.61, 8.41], "O86": [11.08, 3.72, 3.33], "O87": [8.7, 2.96, 7.78], "O88": [1.09, 10.15, 2.43], "O89": [2.82, 9.36, 9.46], "Si90": [2.98, 1.28, 2.51], "Si91": [8.6, 2.3, 6.36], "Si92": [3.53, 7.18, 7.22], "Si93": [1.56, 8.88, 10.3], "Si94": [0.46, 10.25, 6.33], "Si95": [6.07, 2.03, 2.23], "Si96": [6.41, 0.03, 7.99], "Si97": [2.75, 6.85, 0.89], "Si98": [9.26, 7.24, 7.6], "Si99": [3.07, 1.34, 10.81], "Si100": [0.71, 7.64, 7.78], "Si101": [1.84, 4.31, 10.87], "Si102": [9.43, 6.55, 0.59], "Si103": [4.55, 4.57, 7.71], "Si104": [8.79, 6.67, 4.64], "Si105": [8.82, 10.08, 9.07], "Si106": [8.27, 9.43, 0.6], "Si107": [2.06, 10.32, 3.7], "Ni108": [1.15, 3.53, 7.86]}}, "gap_in_hse06_ev": 5.85, "gap_in_r2scan_ev": 4.68, "levels": [{"charges": "+1/0", "above_valence_edge_in_hse06_ev": null, "below_conduction_edge_in_hse06_ev": null, "above_valence_edge_in_r2scan_ev": 1.16, "notes_on_hse06": ["Here there is no value, as our model of point charges can't reliably place the carriers of charge 0."]}, {"charges": "0/−1", "above_valence_edge_in_hse06_ev": null, "below_conduction_edge_in_hse06_ev": null, "above_valence_edge_in_r2scan_ev": 0.66, "notes_on_hse06": ["Here there is no value, as our model of point charges can't reliably place the carriers of charge 0."]}, {"charges": "−1/−2", "above_valence_edge_in_hse06_ev": 1.78, "below_conduction_edge_in_hse06_ev": 4.07, "above_valence_edge_in_r2scan_ev": 1.5}, {"charges": "−2/−3", "above_valence_edge_in_hse06_ev": 5.28, "below_conduction_edge_in_hse06_ev": 0.57, "above_valence_edge_in_r2scan_ev": 4.43}, {"charges": "0/−2", "above_valence_edge_in_hse06_ev": null, "below_conduction_edge_in_hse06_ev": null, "above_valence_edge_in_r2scan_ev": 1.08, "notes_on_hse06": ["Here there is no value, as our model of point charges can't reliably place the carriers of charge 0."]}], "vertical_levels": [{"from_charge": "−1", "to_charge": "−2", "above_valence_edge_in_hse06_ev": 3.2, "below_conduction_edge_in_hse06_ev": 2.65}, {"from_charge": "−2", "to_charge": "−3", "above_valence_edge_in_hse06_ev": 6.61, "below_conduction_edge_in_hse06_ev": -0.75, "notes_on_hse06": ["Here it lies within the conduction band."]}, {"from_charge": "−3", "to_charge": "−2", "above_valence_edge_in_hse06_ev": 3.88, "below_conduction_edge_in_hse06_ev": 1.97}], "u_by_charge_in_hse06_ev": {"−2": 3.5}, "states_in_hse06": [{"charge": "+1", "unpaired_electrons": 1, "carriers": "some trapped elsewhere in the film", "lowest_of_the_charges_tried_at_fermi_levels": "unknown, as one charge has no reliable energy", "formation_energy_in_r2scan_ev": 8.67, "correction_included_in_hse06_ev": 0.16, "bonds_of_the_added_Ni": "O at 1.82, O at 1.85, O at 1.86, O at 1.90, O at 2.22 Å", "new_bonds_between_anions": ["O78–O86 at 1.46 Å"], "atoms_with_most_spin": [{"atom": "Ni108", "spin": 0.95}], "trapped_pairs": [{"what": "two holes, in a new bond", "mainly_on": [{"atom": "O78", "from_the_added_atom_angstrom": 6.2, "bonds": "O at 1.46, Hf at 2.13, Hf at 2.44 Å"}, {"atom": "O86", "from_the_added_atom_angstrom": 5.1, "bonds": "O at 1.46, Hf at 2.12, Hf at 2.17, Hf at 2.30 Å"}]}], "other_minima": [{"uncorrected_energy_over_this_in_hse06_ev": 1.73, "unpaired_electrons": 3}, {"uncorrected_energy_over_this_in_hse06_ev": 1.73, "unpaired_electrons": 1}, {"uncorrected_energy_over_this_in_hse06_ev": 1.73, "unpaired_electrons": 5}, {"uncorrected_energy_over_this_in_hse06_ev": 1.8, "unpaired_electrons": 1}, {"uncorrected_energy_over_this_in_hse06_ev": 1.87, "unpaired_electrons": 3}, {"uncorrected_energy_over_this_in_hse06_ev": 1.88, "unpaired_electrons": 3, "carriers": "on or beside the defect"}, {"uncorrected_energy_over_this_in_hse06_ev": 1.89, "unpaired_electrons": 1, "carriers": "on or beside the defect"}, {"uncorrected_energy_over_this_in_hse06_ev": 2.22, "unpaired_electrons": 1}, {"uncorrected_energy_over_this_in_hse06_ev": 2.3, "unpaired_electrons": 5}], "unpaired_electrons_tried_in_either_method": [1, 3, 5], "starts": {"HSE06": 15, "r²SCAN": 32}, "largest_force_ev_per_angstrom": 0.032, "relaxed_positions_of_atoms_that_moved_over_0.15_angstrom": {"Hf2": [11.45, 11.03, 1.47], "Hf4": [6.25, 2.58, 10.02], "Hf5": [11.11, 4.02, 5.59], "Hf6": [0.25, 0.4, 9.31], "Hf7": [6.99, 9.39, 3.41], "Hf9": [5.44, 0.68, 5.19], "Hf10": [8.39, 10.48, 6.1], "Hf11": [10.85, 2.55, 1.49], "Hf12": [3.8, 7.0, 3.38], "Hf14": [5.84, 4.09, 4.85], "Hf15": [9.76, 3.8, 9.24], "Hf16": [9.03, 0.99, 3.77], "O18": [5.12, 11.03, 8.77], "O19": [6.83, 2.52, 5.83], "O20": [8.19, 9.62, 10.63], "O21": [10.02, 3.34, 11.29], "O23": [4.45, 2.34, 4.76], "O24": [8.57, 10.69, 4.08], "O27": [5.44, 8.11, 3.58], "O28": [8.64, 7.05, 6.61], "O29": [4.1, 7.07, 1.39], "O30": [2.05, 2.81, 10.86], "O31": [10.12, 10.95, 9.31], "O33": [11.07, 6.86, 7.41], "O35": [0.48, 4.47, 0.95], "O36": [4.26, 4.28, 6.27], "O37": [-0.25, 2.16, 8.71], "O38": [9.43, 2.85, 5.19], "O40": [4.51, 1.88, 10.65], "O41": [2.2, 6.74, 7.36], "O42": [6.62, 2.3, 0.84], "O44": [0.7, 7.98, 9.21], "O45": [8.92, 2.16, 2.11], "O46": [6.88, 9.21, 5.56], "O47": [9.25, 5.71, 8.93], "O49": [6.4, 3.57, 2.93], "O50": [1.18, 4.97, 4.32], "O51": [9.65, 10.38, 1.31], "O52": [10.86, 0.81, 2.92], "O53": [6.9, 1.15, 3.5], "O54": [7.02, 10.55, 1.75], "O55": [10.4, 7.05, 2.27], "O56": [4.05, 11.14, 6.13], "O57": [4.11, 7.17, 5.53], "O58": [7.36, 5.28, 5.16], "O59": [8.33, 5.66, 12.91], "O60": [7.81, 3.84, 10.4], "O61": [2.72, 5.48, 11.02], "O63": [8.79, 0.76, 5.95], "O65": [6.59, -0.01, 6.76], "O68": [2.45, 0.54, 9.56], "O69": [2.81, 3.95, 8.46], "O73": [7.08, 1.02, 9.21], "O74": [5.42, 3.68, 8.62], "O75": [7.8, 10.35, 8.22], "O76": [4.14, 5.04, 3.84], "O77": [1.4, 3.18, 6.14], "O78": [9.88, 4.37, 2.65], "O79": [8.34, 7.35, 3.9], "O80": [10.1, 5.67, 4.9], "O81": [0.54, 4.55, 9.52], "O82": [10.92, 4.21, 7.51], "O83": [5.53, 10.7, 4.05], "O84": [8.08, 8.37, 1.71], "O85": [9.4, 8.38, 8.71], "O86": [10.91, 3.6, 3.34], "O88": [1.1, 10.0, 2.42], "Si91": [8.37, 2.32, 6.36], "Si92": [3.74, 7.18, 7.12], "Si96": [6.57, -0.23, 8.38], "Si98": [9.55, 6.95, 7.97], "Si99": [2.99, 1.49, 10.79], "Si100": [0.88, 7.62, 7.65], "Si101": [1.58, 4.36, 10.77], "Si102": [8.8, 7.02, 2.32], "Si103": [4.23, 4.48, 7.9], "Si104": [8.61, 6.31, 5.18], "Si105": [9.0, 9.82, 9.26], "Si106": [8.19, 9.85, 0.95], "Ni108": [1.08, 3.76, 7.92]}}, {"charge": "0", "unpaired_electrons": 2, "carriers": "some trapped elsewhere in the film", "lowest_of_the_charges_tried_at_fermi_levels": "unknown, as one charge has no reliable energy", "formation_energy_in_r2scan_ev": 9.83, "bonds_of_the_added_Ni": "O at 1.88, O at 2.01, O at 2.06, O at 2.11, O at 2.20 Å", "new_bonds_between_anions": ["O78–O86 at 1.45 Å"], "atoms_with_most_spin": [{"atom": "Ni108", "spin": 1.75}], "trapped_pairs": [{"what": "two holes, in a new bond", "mainly_on": [{"atom": "O78", "from_the_added_atom_angstrom": 6.2, "bonds": "O at 1.45, Hf at 2.13, Hf at 2.35, Hf at 2.46 Å"}, {"atom": "O86", "from_the_added_atom_angstrom": 5.1, "bonds": "O at 1.45, Hf at 2.12, Hf at 2.17, Hf at 2.29 Å"}]}], "other_minima": [{"uncorrected_energy_over_this_in_hse06_ev": 0.57, "unpaired_electrons": 2}, {"uncorrected_energy_over_this_in_hse06_ev": 0.59, "unpaired_electrons": 4}, {"uncorrected_energy_over_this_in_hse06_ev": 1.04, "unpaired_electrons": 4, "carriers": "on or beside the defect"}, {"uncorrected_energy_over_this_in_hse06_ev": 1.25, "unpaired_electrons": 2, "carriers": "on or beside the defect"}, {"uncorrected_energy_over_this_in_hse06_ev": 1.41, "unpaired_electrons": 0, "carriers": "on or beside the defect"}], "unpaired_electrons_tried_in_either_method": [0, 2, 4], "starts": {"HSE06": 6, "r²SCAN": 31}, "largest_force_ev_per_angstrom": 0.015, "relaxed_positions_of_atoms_that_moved_over_0.15_angstrom": {"Hf1": [4.71, 9.28, 5.33], "Hf2": [11.42, 11.04, 1.47], "Hf4": [6.29, 2.63, 9.96], "Hf5": [11.16, 3.96, 5.61], "Hf6": [0.24, 0.38, 9.33], "Hf7": [6.99, 9.39, 3.41], "Hf9": [5.46, 0.7, 5.17], "Hf10": [8.39, 10.48, 6.09], "Hf11": [10.85, 2.56, 1.51], "Hf12": [3.79, 6.98, 3.36], "Hf13": [0.09, 5.61, 2.71], "Hf14": [5.85, 4.09, 4.79], "Hf15": [9.83, 3.84, 9.24], "Hf16": [9.04, 1.03, 3.81], "Hf17": [2.78, 3.63, 4.67], "O18": [5.12, 11.05, 8.77], "O19": [6.82, 2.51, 5.82], "O20": [8.17, 9.58, 10.62], "O21": [10.0, 3.31, 11.3], "O22": [4.66, 1.44, 2.22], "O23": [4.47, 2.33, 4.69], "O24": [8.57, 10.71, 4.09], "O27": [5.43, 8.13, 3.56], "O28": [8.67, 7.0, 6.58], "O29": [4.06, 7.08, 1.36], "O30": [2.03, 2.86, 10.81], "O31": [10.11, 10.93, 9.32], "O33": [11.09, 6.86, 7.41], "O35": [0.48, 4.44, 1.04], "O36": [4.3, 4.29, 6.19], "O37": [-0.29, 2.11, 8.71], "O38": [9.41, 2.83, 5.21], "O39": [4.12, 8.82, 7.28], "O40": [4.52, 1.99, 10.59], "O41": [2.23, 6.79, 7.43], "O42": [6.66, 2.24, 0.8], "O43": [2.35, 2.55, 3.02], "O44": [0.68, 8.05, 9.19], "O45": [8.92, 2.16, 2.14], "O46": [6.88, 9.21, 5.55], "O47": [9.24, 5.74, 8.94], "O48": [2.47, 0.88, 0.94], "O49": [6.41, 3.54, 2.87], "O50": [1.22, 5.0, 4.35], "O51": [9.64, 10.36, 1.28], "O52": [10.86, 0.8, 2.93], "O53": [6.92, 1.14, 3.5], "O54": [7.01, 10.54, 1.74], "O55": [10.4, 7.05, 2.24], "O56": [4.04, 11.16, 6.11], "O57": [4.06, 7.21, 5.5], "O58": [7.41, 5.25, 5.11], "O59": [8.33, 5.66, 12.91], "O60": [7.79, 3.9, 10.42], "O61": [2.62, 5.52, 11.03], "O62": [4.61, 6.13, 7.95], "O65": [6.57, -0.01, 6.75], "O67": [2.88, -0.02, 3.39], "O68": [2.46, 0.59, 9.51], "O69": [2.86, 4.02, 8.37], "O73": [7.09, 1.01, 9.21], "O74": [5.5, 3.7, 8.52], "O75": [7.79, 10.34, 8.22], "O76": [4.2, 5.06, 3.78], "O77": [1.36, 2.94, 5.87], "O78": [9.88, 4.36, 2.67], "O79": [8.36, 7.35, 3.9], "O80": [10.15, 5.68, 4.84], "O81": [0.41, 4.57, 9.62], "O82": [10.87, 4.21, 7.46], "O83": [5.53, 10.71, 4.04], "O84": [8.07, 8.36, 1.71], "O85": [9.38, 8.39, 8.65], "O86": [10.9, 3.58, 3.36], "O87": [8.59, 2.87, 7.85], "O88": [1.07, 10.0, 2.42], "Si91": [8.36, 2.32, 6.39], "Si92": [3.76, 7.21, 7.11], "Si96": [6.57, -0.23, 8.38], "Si97": [2.57, 6.85, 0.81], "Si98": [9.56, 6.93, 7.95], "Si99": [3.0, 1.56, 10.73], "Si100": [0.89, 7.63, 7.65], "Si101": [1.48, 4.39, 10.8], "Si102": [8.8, 7.02, 2.31], "Si103": [4.27, 4.5, 7.84], "Si104": [8.65, 6.27, 5.14], "Si105": [8.98, 9.8, 9.25], "Si106": [8.17, 9.83, 0.93]}}, {"charge": "−1", "unpaired_electrons": 1, "carriers": "on or beside the defect", "lowest_of_the_charges_tried_at_fermi_levels": "unknown, as one charge has no reliable energy", "formation_energy_in_r2scan_ev": 10.49, "correction_included_in_hse06_ev": 0.34, "bonds_of_the_added_Ni": "O at 1.85, O at 1.88, O at 1.89, O at 2.02, O at 2.06 Å", "atoms_with_most_spin": [{"atom": "Ni108", "spin": 1.0}], "other_minima": [{"uncorrected_energy_over_this_in_hse06_ev": 0.22, "unpaired_electrons": 3}, {"uncorrected_energy_over_this_in_hse06_ev": 0.36, "unpaired_electrons": 3}, {"uncorrected_energy_over_this_in_hse06_ev": 0.41, "unpaired_electrons": 1}, {"uncorrected_energy_over_this_in_hse06_ev": 2.67, "unpaired_electrons": 1, "carriers": "some trapped elsewhere in the film"}, {"uncorrected_energy_over_this_in_hse06_ev": 3.3, "unpaired_electrons": 3, "carriers": "some trapped elsewhere in the film"}], "unpaired_electrons_tried_in_either_method": [1, 3], "starts": {"HSE06": 6, "r²SCAN": 25}, "largest_force_ev_per_angstrom": 0.013, "relaxed_positions_of_atoms_that_moved_over_0.15_angstrom": {"Hf6": [0.18, 0.52, 9.31], "Hf8": [7.77, 3.89, 1.01], "Hf11": [10.59, 2.61, 1.58], "Hf15": [10.12, 4.24, 9.18], "O18": [4.96, 11.27, 8.46], "O19": [7.44, 2.67, 5.47], "O21": [9.69, 3.18, 11.25], "O26": [1.06, 11.46, 7.44], "O28": [8.76, 7.23, 6.21], "O29": [4.16, 7.0, 1.45], "O33": [10.98, 7.21, 7.46], "O35": [0.41, 4.29, 0.8], "O37": [-0.06, 2.3, 8.62], "O42": [6.62, 1.96, 0.73], "O47": [9.01, 5.77, 8.39], "O55": [10.77, 6.82, 1.68], "O59": [10.31, 5.66, 10.6], "O60": [7.07, 4.1, 10.6], "O61": [2.67, 5.53, 11.06], "O64": [1.98, 8.18, 0.3], "O66": [1.23, 9.11, 7.0], "O68": [2.32, 0.53, 9.6], "O74": [4.76, 3.64, 8.95], "O77": [1.23, 2.87, 5.95], "O78": [8.48, 5.64, 1.47], "O79": [8.53, 7.82, 3.74], "O81": [0.93, 4.49, 9.29], "O82": [11.2, 4.5, 7.37], "O87": [8.9, 3.04, 7.89], "Si91": [8.69, 2.36, 6.49], "Si98": [9.38, 7.14, 7.7], "Si100": [0.81, 7.77, 7.84], "Si101": [1.64, 4.32, 10.74], "Ni108": [1.23, 3.57, 7.66]}}, {"charge": "−2", "unpaired_electrons": 2, "carriers": "on or beside the defect", "lowest_of_the_charges_tried_at_fermi_levels": "unknown, as one charge has no reliable energy", "formation_energy_in_r2scan_ev": 11.99, "correction_included_in_hse06_ev": 1.0, "bonds_of_the_added_Ni": "O at 2.00, O at 2.01, O at 2.07, O at 2.11, O at 2.12 Å", "atoms_with_most_spin": [{"atom": "Ni108", "spin": 1.75}], "unpaired_electrons_tried_in_either_method": [0, 2], "starts": {"HSE06": 1, "r²SCAN": 16}, "largest_force_ev_per_angstrom": 0.04, "relaxed_positions_of_atoms_that_moved_over_0.15_angstrom": {"Hf3": [3.13, 10.69, 7.97], "Hf5": [11.3, 4.0, 5.44], "Hf6": [0.15, 0.5, 9.34], "Hf8": [7.76, 3.87, 1.03], "Hf11": [10.57, 2.6, 1.61], "Hf15": [10.16, 4.25, 9.13], "O18": [4.93, 11.28, 8.47], "O19": [7.46, 2.64, 5.45], "O21": [9.67, 3.15, 11.31], "O22": [4.59, 1.29, 2.36], "O26": [1.03, 11.43, 7.46], "O28": [8.76, 7.21, 6.19], "O29": [4.14, 6.99, 1.46], "O30": [2.35, 2.89, 10.75], "O33": [10.96, 7.21, 7.47], "O35": [0.38, 4.28, 0.85], "O37": [-0.14, 2.24, 8.66], "O40": [4.51, 1.49, 10.78], "O42": [6.64, 1.91, 0.72], "O47": [8.97, 5.77, 8.39], "O55": [10.76, 6.8, 1.68], "O58": [7.65, 5.42, 4.55], "O59": [10.23, 5.63, 10.61], "O60": [7.0, 4.12, 10.66], "O61": [2.65, 5.52, 11.1], "O63": [8.81, 0.7, 6.27], "O64": [1.98, 8.17, 0.29], "O66": [1.22, 9.08, 6.98], "O68": [2.31, 0.53, 9.58], "O69": [3.12, 4.15, 6.9], "O74": [4.77, 3.63, 8.9], "O75": [7.61, 10.69, 8.07], "O77": [1.28, 2.77, 5.74], "O78": [8.45, 5.63, 1.52], "O79": [8.51, 7.81, 3.73], "O81": [0.85, 4.49, 9.37], "O82": [11.16, 4.49, 7.34], "O87": [8.87, 3.03, 7.91], "Si91": [8.68, 2.34, 6.52], "Si98": [9.35, 7.13, 7.68], "Si100": [0.8, 7.76, 7.85], "Si101": [1.59, 4.32, 10.78], "Ni108": [1.26, 3.47, 7.69]}}, {"charge": "−3", "unpaired_electrons": 1, "carriers": "on or beside the defect", "lowest_of_the_charges_tried_at_fermi_levels": "unknown, as one charge has no reliable energy", "formation_energy_in_r2scan_ev": 16.41, "correction_included_in_hse06_ev": 2.05, "bonds_of_the_added_Ni": "O at 2.03, O at 2.04, O at 2.09, O at 2.14 Å", "atoms_with_most_spin": [{"atom": "Ni108", "spin": 0.95}], "other_minima": [{"uncorrected_energy_over_this_in_hse06_ev": 0.97, "unpaired_electrons": 3, "carriers": "some trapped elsewhere in the film"}], "unpaired_electrons_tried_in_either_method": [1, 3], "starts": {"HSE06": 2, "r²SCAN": 15}, "largest_force_ev_per_angstrom": 0.021, "relaxed_positions_of_atoms_that_moved_over_0.15_angstrom": {"Hf3": [3.09, 10.73, 7.97], "Hf5": [11.36, 3.97, 5.44], "Hf6": [0.07, 0.46, 9.38], "Hf8": [7.76, 3.88, 1.09], "Hf11": [10.58, 2.58, 1.64], "Hf15": [10.18, 4.16, 9.12], "O18": [4.9, 11.28, 8.47], "O20": [8.0, 9.91, 10.51], "O21": [9.65, 3.12, 11.41], "O22": [4.63, 1.21, 2.34], "O26": [0.97, 11.43, 7.46], "O28": [8.77, 7.13, 6.18], "O29": [4.16, 6.95, 1.44], "O30": [2.33, 2.9, 10.74], "O31": [10.03, 10.87, 9.17], "O33": [10.95, 7.16, 7.52], "O35": [0.37, 4.26, 0.84], "O36": [5.9, 4.6, 6.54], "O37": [-0.53, 2.13, 8.91], "O38": [9.89, 2.57, 5.38], "O40": [4.5, 1.53, 10.73], "O42": [6.67, 1.87, 0.71], "O43": [2.52, 2.62, 3.03], "O44": [0.6, 8.05, 9.43], "O45": [8.75, 2.6, 2.56], "O47": [8.92, 5.74, 8.44], "O49": [6.22, 3.45, 2.62], "O54": [7.0, 9.25, 1.57], "O58": [7.71, 5.39, 4.45], "O59": [10.22, 5.57, 10.61], "O60": [6.98, 4.13, 10.73], "O61": [2.62, 5.51, 11.07], "O63": [8.8, 0.69, 6.3], "O64": [2.04, 8.18, 0.27], "O66": [1.18, 9.07, 6.99], "O68": [2.28, 0.54, 9.56], "O69": [3.35, 4.21, 6.76], "O74": [4.9, 3.68, 8.84], "O75": [7.57, 10.65, 8.09], "O77": [1.36, 2.75, 5.63], "O78": [8.47, 5.64, 1.55], "O79": [8.53, 7.82, 3.75], "O81": [0.82, 4.48, 9.33], "O82": [11.02, 4.43, 7.3], "O87": [8.76, 3.04, 7.91], "O89": [2.75, 9.51, 9.43], "Si91": [8.69, 2.33, 6.52], "Si95": [6.1, 1.86, 2.21], "Si98": [9.33, 7.05, 7.7], "Si99": [2.93, 1.42, 10.78], "Si100": [0.78, 7.74, 7.86], "Si101": [1.55, 4.31, 10.73], "Si102": [9.55, 6.47, 0.65], "Si103": [4.69, 4.63, 7.58], "Si104": [8.84, 6.52, 4.67], "Si105": [8.73, 9.96, 9.09], "Ni108": [1.45, 3.91, 7.43]}}]}